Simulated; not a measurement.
{"formula": "NdCo2Ge2", "space_group": "I4/mmm", "property": "magnetic ground state among collinear orders", "method": {"name": "r²SCAN", "program": "our DFT code", "known_error": "On metals of V to Ni other than oxides and halides in our tests, it told rightly whether a magnet has a net moment or is an antiferromagnet in 82 of 96, made strong magnets' net moments 14% too large on average, and gave moments to 13 of 22 that have no magnetic order. Its competing phases and elements may have used one too. Put on one zero, their energies agreed within 0.13 meV per atom in nine of ten, but about one magnetic run in fifty ended in another state."}, "notes": ["The moments are spins alone, and a site's is that within a sphere whose radius is about 0.4 of its atom's shortest bond.", "Nd is calculated as trivalent, with its 4f electrons held in the core, so their moment and levels are left out. Its PAW file is pslibrary's, regenerated with an added f projector that was set by agreement with VASP.", "r²SCAN can give a metal moments that are too large, or that the real one lacks, and can choose the wrong order."], "caution": "Some of these results are doubtful; see the notes after them.", "values": {"magnetic_order_without_4f_moments": "antiferromagnetic", "kind_of_order_is_decided_in_this_method": true, "net_moment_without_4f_moments_μB_per_formula_unit": 0.0, "site_moments_without_4f_moments_μB": {"Co": [1.09, -1.09]}, "list_of_orders": [{"order": "the ground state's order (spins opposed in half of the Co–Co pairs at 2.89 Å and all at 4.99 Å)", "energy_meV_per_magnetic_atom": -33}, {"order": "spins opposed in half of the Co–Co pairs at 2.89 Å and none at 4.99 Å", "energy_meV_per_magnetic_atom": -26}, {"order": "spins opposed in all of the Co–Co pairs at 2.89 Å and none at 4.99 Å", "energy_meV_per_magnetic_atom": -7.2}, {"order": "parallel spins (0.8 μB on Co)", "energy_meV_per_magnetic_atom": 0}]}, "structure": {"cell": {"a": 4.087, "c": 9.97}, "sites": [["Nd", "2a", 0, 0, 0], ["Co", "4d", 0, 0.5, 0.25], ["Ge", "4e", 0, 0, 0.3656]], "relaxed_in": "r²SCAN", "starting_structure": "a calculated one from the Materials Project"}, "measured": ["The measured magnetic order of its Nd atoms is antiferromagnetic, with a collinear and a sine-modulated pattern coexisting, at 1.5 K, by neutron diffraction (quoted by Szytuła, Materials Science-Poland, 2007). The calculation holds the 4f electrons of Nd in the core, and so leaves out their moments.", "A real order can be non-collinear, or repeat over a longer distance than any of the few arrangements that are calculated."], "ground_state": {"method": "r²SCAN", "program": "our DFT code", "energy_above_hull_meV_per_atom": 0}, "notes_on_the_results": {"notes": ["By their coarse meshes of k-points, the list's energies can be several meV off.", "Spins are opposed in half of the Co–Co pairs at 2.89 Å and in all at 4.09 Å.", "This is the lowest state found from 17 collinear starts. The list's distances and energies, per Co, are from rougher runs with fewer k-points, on one structure close to the final one. With the two compared states relaxed and with the full k-points, this state lies 32 meV per Co below parallel spins. The list leaves out further states, from +2.6 up.", "Parallel spins gain 30 meV per Co over the state without moments, to which they first led, when they are relaxed from the opposed order's symmetrised structure and larger moments. That shifts atoms by up to 0.05 Å, and the gain includes any tilts or other moves that come with it. The comparison of the orders is with that state.", "In its magnetic order, a distortion strains the crystal by up to 1.1%, which is averaged out in the structure that is given."]}}